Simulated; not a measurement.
{"film": "amorphous InGaZnO₄", "defect": "one added H", "method": "Plane-wave PAW DFT in VASP 6.6.1, with the potentials In_d, Ga_d_GW, Zn, O and H, at 450 eV, in a periodic amorphous cell of about 72 metal atoms, made self-consistent at the one k-point (¼, ¼, ¼). Each run begins with a rough one in PBEsol, which in a charged cell gives a BRMIX warning, as it starts from neutral atoms. Every run is a single point at a structure that r²SCAN relaxed in our DFT code, in a cell that a learned potential had quenched. A defect's structure is a minimum from a search about one site. It needn't be the lowest there, nor its charge the stable one. The cell has one defect for about 100 O, and a uniform background cancels any charge. Its O are matched to the perfect film's by the least movement, which also names any vacant site, and a distance from the defect is from the nearest of that site and its H. r²SCAN and LAK are meta-GGAs, and HSE06 is a screened hybrid. A shift is a core electron's binding energy, as XPS sees it, less its element's mean in the perfect cell. An initial-state shift has no hole, and is that of the depth of r²SCAN's 1s level, for the metals too. A shift with the hole comes from the cost in total energy of taking an electron from one atom's O 1s, In 3d, Ga 2p or Zn 2p shell and out of the cell, while the valence electrons relax, without spin, and the atoms and the other core electrons are held. That cost less the 1s level's depth is set against its mean over eight O, or two atoms of that metal, drawn at random from the perfect cell, and the difference is added to the initial-state shift. A defect's cell is aligned with the perfect one on the levels of the half of the atoms that lie furthest from the defect. The atoms described are any hydroxyl's O, the nearest metal to any H on metal and, where electrons are trapped, the nearby metal or pair of metals whose spheres gain most s electrons in r²SCAN. Beside an H, those must also match the metals that hold the electrons in our DFT code. If that leaves no O or no metal, the most changed one is added, which is that within 4 Å whose 1s level the defect moves most, up or down. In, Ga and Zn count as bonded to O within 2.65, 2.35 and 2.5 Å, and to H within 2.45, 2.2 and 2.25, and H to O within 1.3.", "film's_making": "The film is modelled by 8 cubic, periodic and stoichiometric cells of 168 atoms, with no surface and no hydrogen of their own. A learned potential cooled each from a melt, at 10 K/ps from 1,900 to 700 K, at no pressure. r²SCAN relaxed the cells to zero pressure, though a cube keeps a shear stress of about 1 GPa, and aged them: it put a vacancy (neutral, and +2) or a proton at each O, or a hydride beside each metal atom, relaxed, undid that and relaxed again, and kept any form that was over 0.04 eV lower with no O–O or metal–metal bond. A wider search can still find lower ones. A sputtered or ALD film isn't made so, and its structure may differ.", "known_errors": "An initial-state shift can have the wrong sign beside a defect: in our first 450 or so defects, r²SCAN's hole added 0.4 to 1.0 eV at a hydroxyl, and took 0.3 to 1.0 eV from a metal with trapped electrons, 0.2 ± 0.1 from a hydride's metal and 0.1 ± 0.2 from an O beside a vacancy. Beside a charged defect that was alone, with no free carriers, the shifts would be roughly 0.2 eV higher for each positive charge and lower for each negative one, which can be 100% of them, and that isn't added. The few drawn atoms leave the zero of the shifts with a hole unsure by about 0.04 eV, or 8% of a shift of 0.5 eV. In five defects' cells, a cutoff of 600 eV or four k-points moved r²SCAN's shifts by at most 0.01 eV, or 2% of their mean size. Between gases, such shifts were within about 5% of those of PySCF with all electrons, though each metal had only two or three gases. No larger cell was tried, and no second code has repeated a film.", "lab_check": "Against hydroxyls' measured O 1s shifts in eight crystalline hydroxides and oxyhydroxides, r²SCAN's were 14% (0.16 eV) off on average, mostly too small, which passes our bar of 25%. LAK's and HSE06's were 12% off. In amorphous InGaZnO₄, ZnGa₂O₄ and ZnAl₂O₄, seven separations of O 1s from a metal's line, less the same in that metal's own oxide, were 92% (0.23 eV) off in r²SCAN, which misses that bar, though the sources themselves scatter by 0.1 to 0.3 eV. The shifts of metal–metal bonds in GaSe and InSe had the right sign and were 33% too small, but are too few for a test. No shift at a vacancy or a hydride was checked.", "series": "XPS shifts: added H atoms in amorphous InGaZnO₄", "cell": {"name": "cell 6, site 92", "atoms_with_no_defect": "In24 Ga24 Zn24 O96", "side_Å": 12.75, "film's_density_g/cm³": 5.84}, "charge": "−1", "hydrogen_is": "a hydroxyl", "atoms_within_4_Å_of_the_defect_or_described_below,_by_their_numbers_in_this_cell,_xyz_in_Å": "H 168: 0.00 0.00 0.00; O 154: -0.84 0.50 -0.18; O 103: 1.37 -0.96 0.05; Zn 64: -0.57 2.00 -1.53; O 90: 0.45 -0.30 -2.59; Ga 31: 1.36 -1.58 -1.69; In 20: -2.57 -0.15 0.82; Zn 68: 0.73 -2.36 1.23; Ga 42: 2.75 0.29 0.51; In 23: 0.37 1.19 2.64; O 148: 0.23 -1.01 2.74; In 6: -1.57 -0.91 -2.36; O 101: 2.39 1.70 -0.54; O 89: -2.72 -1.51 -0.72; O 142: 2.38 0.72 2.25; O 92: -0.11 -2.80 -1.90; O 115: -2.00 1.15 -2.55; Zn 70: -1.11 2.92 1.55; O 82: -0.79 3.61 -0.35; O 167: -1.20 -3.40 1.52; O 110: 0.78 2.54 -2.91", "about_this_form": ["Its H is bonded as at charge +1, and metals nearby trap the two further electrons. Except in Ga-rich films with no In, such forms nearly always lie over their site's form at +1 in HSE06, even with the Fermi level at the conduction edge."], "atoms": [{"line": "O 1s of atom 154", "is": "a hydroxyl's O", "neighbours_(and_how_many_O_each_metal_has)": "Zn at 2.04 Å (4 O), In at 2.10 Å (4 O); H at 0.992 Å", "from_the_defect_Å": 0.99, "in_the_perfect_film": "Zn at 1.89 Å (4 O), In at 2.10 Å (5 O), In at 2.12 Å (5 O)", "moved_from_there_Å": 1.58, "initial-state_shift_in_r²SCAN_eV": 0.45, "of_which_the_change_from_the_perfect_film_eV": 0.08, "shift_with_the_hole_eV": {"r²SCAN": 0.8, "LAK": 0.9, "HSE06": 0.8}}, {"line": "In 3d of atom 23", "is": "a metal with a share of the trapped electrons", "neighbours": "O at 2.09, 2.21, 2.28 and 2.36 Å; nearest metal Zn at 2.52 Å", "from_the_defect_Å": 2.92, "in_the_perfect_film": "O at 2.05, 2.11, 2.12, 2.14 and 2.27 Å; nearest metal Zn at 3.02 Å", "moved_from_there_Å": 0.34, "s_electrons_gained_in_r²SCAN": 0.16, "initial-state_shift_in_r²SCAN_eV": 0.25, "of_which_the_change_from_the_perfect_film_eV": -0.02, "shift_with_the_hole_eV": {"r²SCAN": -0.26, "LAK": -0.27, "HSE06": -0.32}}, {"line": "Zn 2p of atom 70", "is": "a metal with a share of the trapped electrons", "neighbours": "O at 2.02, 2.04 and 2.05 Å; nearest metal In at 2.52 Å", "from_the_defect_Å": 3.48, "in_the_perfect_film": "O at 1.89, 1.95, 1.99 and 2.01 Å; nearest metal Zn at 2.80 Å", "moved_from_there_Å": 0.19, "s_electrons_gained_in_r²SCAN": 0.07, "initial-state_shift_in_r²SCAN_eV": 0.96, "of_which_the_change_from_the_perfect_film_eV": 0.52, "shift_with_the_hole_eV": {"r²SCAN": 0.23, "LAK": 0.2, "HSE06": 0.2}}], "other_atoms_within_4_Å": {"columns": "the atom (and its neighbours), its distance from the defect in Å, its initial-state shift in r²SCAN, and the change in that from the perfect film, in eV", "rows": ["O 103 (Ga2Zn) 1.68 0.24 0.26", "Zn 64 (4 O, was 5 O) 2.58 0.02 -0.07", "O 90 (InGaZn, was InGaZn2) 2.65 -0.41 -0.35", "Ga 31 (4 O) 2.69 0.12 -0.06", "In 20 (4 O, was 5 O) 2.70 0.64 0.33", "Zn 68 (5 O) 2.76 0.22 0.20", "Ga 42 (4 O) 2.81 -0.10 -0.21", "O 148 (In3Zn) 2.93 0.14 0.06", "In 6 (5 O) 2.97 0.01 -0.34", "O 101 (Ga2, was Ga2Zn) 2.98 -0.63 -0.65", "O 89 (In3) 3.19 0.03 -0.11", "O 142 (In2Ga) 3.35 -0.38 -0.23", "O 92 (In2GaZn) 3.39 0.65 -0.12", "O 115 (InGaZn, was In2GaZn) 3.44 -0.41 -0.61", "O 82 (GaZn3) 3.72 0.42 0.23", "O 167 (In3GaZn, was In2GaZn) 3.92 0.05 0.13", "O 110 (InGaZn2) 3.94 0.40 0.26"]}, "initial-state_shifts_in_r²SCAN_of_the_cell's_95_O_other_than_a_hydroxyl's": {"mean_change_from_the_perfect_film_of_the_11_within_4_Å_eV": -0.1, "greatest_eV": {"here": 0.87, "at_the_same_sites_in_the_perfect_film": 0.78}, "number_over_+0.8_eV": {"here": 1, "at_the_same_sites_in_the_perfect_film": 0}}, "rough_addition_to_the_shifts_beside_the_defect_if_it_were_alone,_with_no_background_or_free_carriers,_as_a_point_charge_in_the_film's_calculated_static_permittivity_eV": -0.2, "mean_seconds_for_one_hole_on_16_vCPUs,_with_the_last_two_starting_from_r²SCAN's_orbitals": {"the start in PBEsol": 267, "r²SCAN": 466, "LAK": 602, "HSE06": 3083}, "run_times": ["r²SCAN ground state, with core levels and field gradients, in VASP, 2 runs (168 to 169 atoms): 497 to 780 s each on 16 vCPUs (AMD EPYC, Intel Xeon).", "single points with a core hole in r²SCAN, then LAK, then HSE06, in VASP, 3 runs (169 atoms): 3,905 to 5,368 s each on 16 vCPUs (AMD EPYC, Intel Xeon).", "LAK ground state, with core levels and field gradients, in VASP (169 atoms): 881 s on 16 vCPUs (AMD EPYC).", "HSE06 ground state, with core levels and field gradients, in VASP (169 atoms): 3,010 s on 16 vCPUs (Intel Xeon)."]}